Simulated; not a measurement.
{"formula": "RbTlSnS3", "space_group": "Cmcm", "property": "Bader charges", "method": {"name": "r²SCAN+rVV10, with Bader's analysis of the density", "program": "our DFT code", "known_error": "In our tests on over 100 crystals, our DFT code's and VASP's mean charges of an element differed by 0.01 e in the median, and by about 0.3 e at most, in perchlorates, where our DFT code's match a calculation with all the electrons."}, "notes": ["A Bader charge is not an oxidation state: in a salt it's usually smaller, and in an alloy it also counts how the atoms share the space.", "Our own script averages the atoms' charges, and gives any maximum of the density on a bond between two like atoms of a non-metal or metalloid to those atoms.", "The values leave out spin–orbit coupling.", "The remaining notes are on the crystal's structure and ground state.", "The gap in r²SCAN+rVV10 is typically 20 to 30% too narrow, by our tests."], "values": {"mean_charges_e": {"Rb": 0.82, "Tl": 0.64, "Sn": 1.54, "S": -1.0}, "mean_basin_volumes_Å3": {"Rb": 27.3, "Tl": 28.3, "Sn": 18.6, "S": 32.4}}, "structure": {"cell": {"a": 3.916, "b": 23.091, "c": 7.584}, "sites": [["Rb", "4c", 0, 0.168, 0.25], ["Tl", "4c", 0, 0.9964, 0.25], ["Sn", "4c", 0, 0.3567, 0.25], ["S", "4c", 0, 0.7891, 0.25], ["S", "8f", 0, 0.4151, 0.502]], "relaxed_in": "r²SCAN+rVV10", "starting_structure": "a calculated one, made by putting other elements into a structure from the Materials Project or the Crystallography Open Database and relaxing it with the learned potential PET-OMat"}, "ground_state": {"method": "r²SCAN+rVV10", "program": "our DFT code", "energy_above_hull_meV_per_atom": 21, "magnetic_order": "none"}, "notes_on_the_results": {"notes": ["The remaining notes are on the crystal's structure and ground state.", "The crystal's relaxation began in space group C2/m with 12 atoms in the primitive cell, and ended within 0.03 Å of the higher symmetry of space group Cmcm."]}, "run_times": {"this_property": ["Our DFT code, r²SCAN+rVV10 single point with Bader charges (12 atoms, 120 k-points): 16 s on 16 vCPUs (Intel Xeon)."]}}